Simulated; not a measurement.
{"formula": "Ag2Mg2TeO6", "space_group": "C2/m", "property": "lattice thermal conductivity", "of": {"temperature_K": 600}, "method": {"name": "the phonons' Boltzmann equation with three-phonon, four-phonon and isotope scattering, and wave-like tunnelling between branches, on forces from r²SCAN", "program": "The DFT code, phono3py 4.13 and FourPhonon 1.3, with our own scripts for the force constants", "known_error": "In our test of r²SCAN near 300 K on 7 crystals with such strongly damped phonons, it was typically a factor of 1.4 from the measured value, and mostly too low."}, "notes": ["The crystal is taken as perfectly ordered, and any mixing of its elements on one kind of site, as in a solid solution, would usually lower the conductivity, and greatly if their masses differ widely.", "The conductivity is a mean over directions, for the perfect lattice as it is at 0 K, whether or not that survives to this temperature.", "The force constants were fitted to the forces in 128 randomly displaced supercells, with Born charges found by perturbation theory with r²SCAN.", "The strongest bonds set the cubic forces' share, which says little of a loosely held atom.", "The carriers' medians are weighted by the heat that each mode carries, and that of the free path needn't be the product of the other two. These medians follow whichever modes still carry the heat, so more scattering can raise them.", "Branches are counted from the lowest at each wavevector.", "The phonons' mesh has 810 wavevectors, and a listed mode's share of the heat is that of all its equivalent wavevectors together. The modes nearest Γ also stand for the longer waves that the mesh misses, so their shares, and those of the lowest frequencies, depend on the mesh. The four-phonon rates are sampled at random, so the lifetime and share of a mode that is scattered mostly that way can be far off.", "Tunnelling between branches is in the conductivity, and is left out of the shares of the heat and of the medians.", "An element's sites are numbered in the order in which the structure lists them.", "Wavevectors q are in the reciprocal axes of the conventional cell.", "The values leave out spin–orbit coupling.", "The remaining notes are on the crystal's structure and ground state.", "r²SCAN puts Cu's and Ag's filled d levels too high, so such a compound's gap is typically 0.8 to 1.5 eV too narrow, and can close."], "caution": "Some of these results are doubtful; see the notes after them.", "structure": {"cell": {"a": 5.293, "b": 9.196, "c": 6.321, "beta": 99.27}, "sites": [["Ag", "4g", 0, 0.1628, 0], ["Mg", "4h", 0, 0.3368, 0.5], ["Te", "2c", 0, 0, 0.5], ["O", "4i", 0.3354, 0, 0.6591], ["O", "8j", 0.1211, 0.1581, 0.3338]], "relaxed_in": "r²SCAN", "starting_structure": "a calculated one from the Alexandria database"}, "values": {"conductivity_W_per_m_K": 5.4, "conductivity_by_axis_W_per_m_K": {"a": 4.4, "b": 4.1, "c": 7.5}, "principal_conductivities_W_per_m_K": [4.1, 4.3, 7.8], "isotopically_pure_conductivity_W_per_m_K": 5.4, "conductivity_in_100_nm_grains_W_per_m_K": 3.7, "conductivity_by_axis_within_one_100_nm_grain_W_per_m_K": {"a": 3.5, "b": 3.2, "c": 4.2}, "frequency_below_which_heat_is_carried_in_100_nm_grains_cm-1": {"50%": 98, "90%": 264}, "percent_of_heat_by_the_lowest_three_branches_in_100_nm_grains": 37, "lattice_thermal_diffusivity_mm2_per_s": 1.9, "isochoric_heat_capacity_MJ_per_m3_K": 2.78, "heat_carriers": {"median_free_path_nm": 28, "median_speed_km_per_s": 3.6, "median_lifetime_ps": 11, "percent_of_heat_capacity_that_carries_half_the_heat": 0.75}, "frequency_below_which_heat_is_carried_cm-1": {"50%": 47, "90%": 183}, "percent_of_heat_by_frequency_cm-1": {"0 to 50": 51, "50 to 100": 14, "100 to 150": 20, "150 to 200": 5, "200 to 250": 2, "250 to 300": 2, "300 to 350": 1, "over 350": 4}, "percent_of_heat_by_branch": {"1": 33, "2": 15, "3": 7, "4": 3, "5": 8, "6": 11, "7 to 33": 23}, "modes_that_carry_the_most_heat": [{"branch": 1, "at": "q = (1/9, 0, 0)", "equivalent_wavevectors": 2, "frequency_cm-1": 13, "speed_km_per_s": 5.6, "lifetime_ps": 120, "percent_of_heat": 9.5}, {"branch": 2, "at": "q = (1/9, 0, −1/9)", "equivalent_wavevectors": 2, "frequency_cm-1": 29, "speed_km_per_s": 6.2, "lifetime_ps": 48, "percent_of_heat": 4.3}, {"branch": 1, "at": "q = (1/9, 1/5, 0)", "equivalent_wavevectors": 4, "frequency_cm-1": 17, "speed_km_per_s": 4.3, "lifetime_ps": 48, "percent_of_heat": 3.9}, {"branch": 1, "at": "q = (1/9, 1/5, −1/9)", "equivalent_wavevectors": 4, "frequency_cm-1": 30, "speed_km_per_s": 4.7, "lifetime_ps": 27, "percent_of_heat": 2.5}, {"branch": 3, "at": "q = (0, 1/5, 1/9)", "equivalent_wavevectors": 4, "frequency_cm-1": 43, "speed_km_per_s": 4.6, "lifetime_ps": 18, "percent_of_heat": 1.7}, {"branch": 1, "at": "q = (2/9, 1/5, −1/9)", "equivalent_wavevectors": 4, "frequency_cm-1": 28, "speed_km_per_s": 4.0, "lifetime_ps": 30, "percent_of_heat": 1.5}, {"branch": 3, "at": "q = (0, 0, 1/9)", "equivalent_wavevectors": 2, "frequency_cm-1": 39, "speed_km_per_s": 6.6, "lifetime_ps": 16, "percent_of_heat": 1.4}, {"branch": 1, "at": "q = (2/9, 0, −1/9)", "equivalent_wavevectors": 2, "frequency_cm-1": 25, "speed_km_per_s": 4.5, "lifetime_ps": 38, "percent_of_heat": 1.3}], "heat_capacity_weighted_anharmonic_linewidth_percent_of_frequency": 5.5, "that_linewidth_without_four_phonon_scattering_percent": 2.6, "cubic_forces_at_classical_thermal_displacements_percent_of_harmonic": 22, "four_phonon_percent_of_heat_carrying_phonons_scattering": 18, "tunnelling_percent_of_conductivity": 7}, "ground_state": {"method": "r²SCAN", "program": "dft", "energy_above_hull_meV_per_atom": 17, "magnetic_order": "none"}, "notes_on_the_results": {"notes": ["The direction of the lowest principal value lies along b.", "The conductivity would be 42% higher without four-phonon scattering, and 1% lower in the relaxation-time approximation. The rise without four-phonon scattering is more than those collisions' share suggests, partly since it rests on modes with little other scattering, which are sampled coarsely.", "Our own correction for the longest sound waves, which phono3py's mesh samples poorly, gives 13% of the conductivity.", "The grains' walls are taken to scatter every phonon. The conductivity in grains includes 0.38 W/(m K) of tunnelling, which was calculated again with the walls' scattering added to the modes' widths. The values by axis within one grain include tunnelling.", "Tunnelling isn't calculated again for the mean values without four-phonon scattering and with one isotope of each element, but is held at 0.38 W/(m K).", "By the fitted force constants, the lowest optical mode at Γ is 67 cm⁻¹, moving the atoms mostly along a, with 99% of its kinetic energy on Ag; and the lowest mode of the waves that double the cell, at q = (0, 0, 1/2), is 22 cm⁻¹, moving the atoms mostly along a, with 48% of its kinetic energy on Te, 34% on O (22% on O2 and 12% on O1) and 18% on Mg. Under 40 cm⁻¹ the fit can be off by tens of cm⁻¹, and can hide a weak instability. A mode can be low because its atoms are heavy, so these shares needn't show which atom is held most loosely.", "At 600 K its phonons are strongly damped. Heat then also shifts their frequencies, which is left out, and can change the value by a third or more.", "In its harmonic spectrum, by frozen waves, a mode at Γ or on the zone's boundary is too soft, beside the calculation's noise, to be sure of its frequency or that it's real."]}, "run_times": {"this_property": ["Drawing of randomly displaced supercells: 2 s on 4 vCPUs (AMD EPYC).", "r²SCAN single point, 62 runs: from 8 s (55 atoms, 2×2×2 k-mesh) to 21 s (55 atoms, 18 k-points) on 16 vCPUs, summing to 12 min.", "r²SCAN single point, 70 runs: from 15 s (33 atoms, 9 k-points) to 67 s (55 atoms, 6 k-points) on 4 vCPUs (AMD EPYC), summing to 32 min.", "r²SCAN DFPT permittivity and Born charges with their ground state (11 atoms, 100 k-points, further k-points of its own for the field's response): 36 s on 16 vCPUs (AMD EPYC).", "phono3py and FourPhonon, phonon Boltzmann transport with three-phonon scattering and randomly sampled four-phonon processes, after a fit of force constants to given forces (11 atoms, 810 three-phonon q-points): 6.0 min on 16 vCPUs (AMD EPYC).", "Together these used 7.1 vCPU-hours."]}}